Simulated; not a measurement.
{"formula": "Hf3IrN", "space_group": "Cmcm", "property": "orbital make-up of the electronic states", "method": {"name": "r²SCAN, with Löwdin's projections of the states", "program": "our DFT code", "known_error": "In our tests on 61 crystals, our DFT code and VASP agreed within 0.05 eV on a centre and 1 point on a share nine times in ten, but another choice of orbitals often changes a share by 10 to 60% of itself, and typically moves a centre by 0.1 eV, or by 0.3 for an early metal's d and 0.7 for a metal's p."}, "notes": ["Our DFT code projects the states on free atoms' orbitals, made orthogonal by Löwdin's method, and our own script averages over energy, so counts and shares are approximate.", "A shell's centre is the mean energy of the middle 80% of its filled states, over all its element's atoms, and its marks are the means around their 10% and 90% points. Its count includes its share of the bonds, so a formally empty shell has one too.", "What a shell has below the lowest energy that is counted, as in the 2s bands of N, O and F, is left out, so its count can be short.", "Energies are from the Fermi level, and states are counted down to −12 eV. A shell may have gaps between its marks, so its centre is a mean and needn't be a level. Weight in a distant band can pull a mark far out, and the centre too.", "Densities of states are of both spins, and are converged to about 5%, except beside narrow peaks and in dips. Those at the Fermi level are averaged over about 0.1 eV, so beside a steep edge they take in its tail.", "The rest of the states lies in shells that aren't named, such as most elements' outer s, or in no orbital, as between the atoms. Most metals' empty p shells aren't projected on, so their neighbours' counts and shares take in part of that weight.", "These states are calculated without spin–orbit coupling, which would split Hf 5d and Ir 5d."], "values": {"filled_shells": {"Hf 5d": {"electrons_per_atom": 2.8, "centre_eV": -2.77, "lower_mark_eV": -5.9, "upper_mark_eV": -0.5}, "Ir 5d": {"electrons_per_atom": 7.9, "centre_eV": -3.44, "lower_mark_eV": -4.5, "upper_mark_eV": -2.0}, "N 2p": {"electrons_per_atom": 4.1, "centre_eV": -5.22, "lower_mark_eV": -6.6, "upper_mark_eV": -3.1}}, "states_at_the_fermi_level_per_eV_per_atom": 0.38, "mean_states_per_eV_per_atom_in_ranges_from_the_fermi_level": {"−1.5 to 0 eV": 0.57, "−0.3 to 0 eV": 0.35, "0 to 0.3 eV": 0.43, "0 to 1.5 eV": 0.54}, "shares_at_the_fermi_level_percent": {"Hf 5d": 63, "Ir 5d": 22, "N 2p": 2, "the rest": 13}, "states_at_the_fermi_level_per_eV_per_atom_of_its_element": {"Hf 5d": 0.39, "Ir 5d": 0.42, "N 2p": 0.039}}, "structure": {"cell": {"a": 3.237, "b": 11.522, "c": 8.749}, "sites": [["Hf", "4c", 0, 0.0535, 0.25], ["Hf", "8f", 0, 0.3693, 0.0575], ["Ir", "4c", 0, 0.745, 0.25], ["N", "4a", 0, 0, 0]], "relaxed_in": "r²SCAN", "starting_structure": "a calculated one from the Alexandria database"}, "ground_state": {"method": "r²SCAN", "program": "our DFT code", "energy_above_hull_meV_per_atom": 0, "magnetic_order": "none"}, "notes_on_the_results": {"notes": ["Within 1.5 eV of the Fermi level the density of states, per eV and atom and averaged over about 0.1 eV, is highest (0.82) at −0.50 eV. It stays above half of that from −1.83 to −0.28 eV, which reaches beyond those 1.5 eV. Within 1.5 eV of the Fermi level it is lowest (0.34) at −0.15 eV."]}, "run_times": {"this_property": ["Our DFT code, r²SCAN single point with density of states (10 atoms, 484 k-points, 3,528-point k-mesh for the density of states): 62 s on 16 vCPUs (AMD EPYC)."]}}